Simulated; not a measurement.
{"formula": "Tl2CaMnCl6", "space_group": "R-3", "property": "band gap", "method": {"name": "HSE06, without phonons or spin–orbit coupling, but for the values that name the coupling", "program": "dft", "known_error": "In our tests on 44 magnetic insulators of 3d metals, HSE06 missed the measured gap, mostly an edge of absorption, by 0.7 eV on average, and was usually too wide."}, "notes": ["Whether the gap is direct is judged in the zone of the magnetic cell, which is twice as large as the crystal's primitive cell and folds its bands.", "Excitations within a partly filled d shell can absorb light far below this gap.", "That is with the moments along c, and is only an estimate, since a magnet's band edges may be other states in the two methods.", "The remaining notes are on the crystal's structure and ground state.", "r²SCAN+U+rVV10 can choose the wrong magnetic order, or give one to a crystal that really has none."], "values": {"band_gap_eV": 5.15, "gap_type": "indirect, but nearly direct", "least_direct_gap_eV": 5.17, "band_gap_with_spin_orbit_eV": 4.81, "sizes_of_the_largest_moments_within_atomic_spheres_μB": {"Mn": 4.49}}, "structure": {"cell": {"a": 7.323, "c": 17.309}, "sites": [["Tl", "6c", 0, 0, 0.2566], ["Ca", "3a", 0, 0, 0], ["Mn", "3b", 0, 0, 0.5], ["Cl", "18f", 0.0146, 0.442, 0.2491]], "relaxed_in": "r²SCAN+U+rVV10 (U = 1.7 eV on Mn)", "starting_structure": "a calculated one from the Alexandria database"}, "ground_state": {"method": "r²SCAN+U+rVV10", "program": "dft", "energy_above_hull_meV_per_atom": 19, "band_gap_eV": 4.42, "band_gap_with_spin_orbit_eV": 4.08, "magnetic_order": "antiferromagnetic"}, "notes_on_the_results": {"notes": ["The gap with spin–orbit coupling is HSE06's, less the 0.34 eV that the coupling takes from the gap in r²SCAN+U+rVV10 on this structure.", "The remaining notes are on the crystal's structure and ground state.", "The spins lie 7.2 Å or more apart and hardly couple, so they would be paramagnetic at all but the lowest temperatures."]}, "run_times": {"this_property": ["HSE06 single point with band energies (20 atoms, 16 k-points, bands at 3 k-points, spin-polarised): 1.9 min on 16 vCPUs (Intel Xeon)."]}}